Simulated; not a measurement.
{"formula": "YbCr4Al8", "space_group": "I4/mmm", "property": "electric field gradients and quadrupole couplings", "method": {"name": "r²SCAN", "program": "dft", "known_error": "In our tests on 74 crystals, none a known magnet or with a U, 83 quadrupole couplings lay typically 10% from the measured ones, but small ones can be far off, and in four salts with nearly degenerate d orbitals Fe's Mössbauer splittings were mostly 1.6 to 3 times too large."}, "notes": ["The gradients are for atoms at rest. Vzz is the tensor's principal value of largest size. A coupling is the size of eQVzz/h, for the isotope's tabulated quadrupole moment Q (Stone, IAEA, INDC(NDS)-0833, 2021). A site's number counts its element's sites in the structure's order.", "Spin–orbit coupling is left out, which can move the gradients at and beside Yb. In our tests it moved some heavy elements' by next to nothing, and Bi's in Bi₂Se₃ by over half.", "The gradients are those of the magnetic state, whose order, uneven filling of the orbitals or slight distortion can give a site a gradient or an asymmetry that the structure's symmetry forbids. Where it makes a site's atoms differ, the largest is given. An NQR line leaves out the hyperfine field of that order, which would split it.", "The remaining notes are on the crystal's structure and ground state.", "r²SCAN binds trivalent Yb too weakly, by about 0.6 eV for each Yb atom beyond its usual error, and divalent YbCl₂ by 0.4, in our tests against measurement. It also puts Yb's filled 4f levels too high, which narrows the gap of a compound of divalent Yb or closes it. r²SCAN puts the magnetic metals Cr, Fe and Co too low in energy beside many of their compounds, so one that has been made can seem unstable, most of all where that element is among its competing phases.", "r²SCAN can give a metal moments that are too large, or that the real one lacks, and can choose the wrong order."], "caution": "Some of these results are doubtful; see the notes after them.", "values": {"sites": {"Yb": {"Vzz_1e21_V_per_m2": null}, "Cr": {"Vzz_1e21_V_per_m2": -3.52, "asymmetry": 0.36, "isotope": "53Cr", "quadrupole_coupling_size_MHz": 12.8, "highest_NQR_line_MHz": 6.52}, "Al1": {"Vzz_1e21_V_per_m2": 1.82, "asymmetry": 0.84, "Vzz_axis": "along c", "isotope": "27Al", "quadrupole_coupling_size_MHz": 6.45, "highest_NQR_line_MHz": 1.75}, "Al2": {"Vzz_1e21_V_per_m2": 2.94, "asymmetry": 0.7, "Vzz_axis": "at right angles to c", "isotope": "27Al", "quadrupole_coupling_size_MHz": 10.4, "highest_NQR_line_MHz": 2.89}}}, "structure": {"cell": {"a": 9.015, "c": 5.206}, "sites": [["Yb", "2a", 0, 0, 0], ["Cr", "8f", 0.25, 0.25, 0.25], ["Al", "8i", 0.3467, 0, 0], ["Al", "8j", 0.2749, 0.5, 0]], "relaxed_in": "r²SCAN", "starting_structure": "a calculated one from the Materials Project"}, "ground_state": {"method": "r²SCAN", "program": "dft", "energy_above_hull_meV_per_atom": 5, "magnetic_order": "antiferromagnetic"}, "notes_on_the_results": {"notes": ["In 10²¹ V/m², Vzz comes out as +9.97 (asymmetry 0.00) at Yb. That isn't given as a value, since the f shell may be partly filled, and this calculation can't be relied on for which of its orbitals are filled.", "By Löwdin's projections, Al1's p orbital along the axis of Vzz holds 0.65 electrons, and the two across it 0.80 each on average; Al2's p orbital along the axis of Vzz holds 0.65 electrons, and the two across it 0.82 each on average. These counts move charge from anions to cations, so they compare only between sites with like neighbours, and to about 0.03 electron. So small an imbalance says little about the gradient.", "At Cr, a coarser mesh of k-points may change the gradient by up to a quarter, or by 0.04 × 10²¹ V/m² where it is small.", "Where the asymmetry is near 1, Vzz's sign and axis say little.", "The remaining notes are on the crystal's structure and ground state.", "Spin–orbit coupling takes the ground state's density of states at the Fermi level from 0.38 to 0.95 per eV per atom. So large a change may come from a sharp peak, and is then unreliable."]}, "run_times": {"this_property": ["r²SCAN single point with electric field gradients, 2 runs (26 atoms, spin-polarised): 43 s (128 k-points) and 59 s (250 k-points) on 16 vCPUs.", "r²SCAN single point (26 atoms, 250 k-points, spin-polarised): 78 s on 16 vCPUs (AMD EPYC).", "Together these used 48 vCPU-minutes."]}}